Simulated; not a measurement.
{"property": "formation energy and charge levels of a defect in a 2D semiconductor or insulator", "host": "monolayer ZrS₂ (1T)", "formula": "ZrS2", "defect": "an adatom of Pd", "symbol": "Pd_ad", "series": ["Adatoms on monolayer ZrS₂, with what is put in changing", "Monolayers with Pd as an adatom, with the host changing"], "method": "Plane-wave PAW DFT in our DFT code, on a free-standing monolayer that repeats only in its plane, with no symmetry and no vibrations. r²SCAN+rVV10 made 103 rough relaxations in a cell of 36 sites at one k-point, from different sites, remade bonds, random moves and net spins, and from the lowest neutral shapes among 120 relaxations in the learned potential PET-MAD and in another. r²SCAN+rVV10 relaxed the lowest few at each charge in the main cell of 108 sites at Γ, and HSE06, which has no dispersion here, relaxed the lowest few of those, and each charge's shape at the next. r²SCAN+rVV10 also tried HSE06's lowest. rev-vdW-DF2 relaxed only r²SCAN+rVV10's lowest, or failing that HSE06's. Each of these three functionals has its own lattice, which is held. Forces were brought under 0.025 eV/Å. The charges from −2 to +2 were tried. The screened hybrid is a single point on HSE06's structure. It is r²SCAN with a share of exact exchange that follows the sheet's calculated screening, from 9% at short range to 100% at long range. Spin–orbit coupling is only in the values that name it, which are single points with any moment along the normal. Each listed charge's lowest state in the main cell was tested by our DFT code's search for lower electronic states. A charged cell is corrected to a lone defect by our own form of the dielectric-slab correction (after Komsa and others, Phys. Rev. X 4, 031044), with r²SCAN+rVV10's static polarisabilities and the far atoms' potentials.", "lab_check_and_known_error": "This kind missed its lab check for levels, sites and ionisation energies, and passed it for the type of doping. The levels were measured by tunnelling in Mo and W dichalcogenides on substrates, while these sheets are free, and are themselves uncertain by 0.1 to 0.35 eV. With spin–orbit shifts added, HSE06's one-electron levels missed 21 measured depths by 0.30 eV on average (14% of the gap, against a mark of 10%), mostly by being shallower, and ordered 87% of clearly different pairs rightly. Its charge transition levels missed 12 by 0.29 eV (15%), the screened hybrid's by 0.27 (14%), and both ordered only 55% rightly. HSE06 had the measured type of doping in 24 of 26 cases, and the site, shape or spin in 10 of 14, some of them measured on thicker crystals, and two hosts' ionisation energies missed by 3% on average. Before doubtful measurements were set aside those were 25 of 29, 10 of 15 and, for three hosts, 6%. No formation energy was checked against a measurement. In r²SCAN+rVV10, and mostly in Mo and W dichalcogenides, a cell about twice as large moved formation energies and levels by 0.02 eV on average (under 1% of the mean energy or gap), though a shallow carrier's can move by 0.2. In that functional VASP repeated 49 formation energies to 0.02 eV on average (0.7% of their mean size), and 99 levels to under 0.01 eV (0.3% of the gap). In 59 cases from across this kind, a search with three times the starts found an HSE06 state that was over 0.1 eV lower (4% of a typical gap) at 10 of 195 charges, by up to 0.85 eV, though at none in a Mo or W dichalcogenide.", "definitions": "A defect counts as named while its guests stay near their sites and no other atom leaves its own by most of a bond. Other defects of the same atoms, such as swaps, weren't searched in full. Charge transition levels are thermodynamic, between the lowest shapes and spins found at each charge, and include the weakly screened energy of charging a sheet in vacuum. Of the band gaps, only the screened hybrid's and G₀W₀'s have that energy too, so a level just beyond another method's edge (a negative depth) can be inside a free sheet's gap. The screened hybrid's depths can be a few tenths of an eV too large, as its gap is mostly wider than G₀W₀'s and lacks spin–orbit coupling. A substrate or a dielectric would narrow the gap, and make donors and acceptors shallower. A carrier spreads over the cell if its mean weight on the outer half of the atoms is over 60% of that on all. A charge that is only such a carrier isn't counted, and a method that doesn't hold a charge has no value for its levels. A defect that is positive at mid-gap acts as a donor, and one that is negative as an acceptor, while a neutral one may still be a deep trap. There two charges are given where a level lies within 0.1 eV, and a neutral defect's spread carrier counts as given up. The screening length is 2π times the in-plane polarisability. One-electron levels are Kohn–Sham eigenvalues above that method's valence band, aligned by the far atoms with no charge correction. They're among the ten bands on either side of the last filled one, less those that spread over the cell. Without spin or spin–orbit coupling each holds two electrons. HSE06's solid reservoirs have r²SCAN+rVV10's cells, which are scaled to its own minimum unless they hold layers, chains or molecules. In a limit that is rich in one of the host's elements, the monolayer sets the other's, and no further compound is considered. A method in which the monolayer is unstable against its elements has no such limits. Heights count from the bent sheet, and nearest atoms are in Å from the defect's middle, with z along the normal. Moments are Hirshfeld's. A small v is a vacancy.", "notes": ["HSE06 suits metals poorly, so its formation energies that rest on metallic Pd are less sure, though the levels don't rest on that. In HSE06, r²SCAN+rVV10 and rev-vdW-DF2 that metal has a cohesion of about 3.0, 4.4 and 4.0 eV an atom.", "Pd_ad(+2) is counted, in r²SCAN+rVV10 and the runs that start from it, with another shape. There: One Pd lies 0.69 Å beyond the sheet's outer plane of atoms, in line with a site of S on the sheet's far side along the normal, with 3 S at 2.31 Å and 3 Zr at 3.04 Å.", "At the charge -1, HSE06 didn't hold a further electron at the defect.", "At the charge -2, r²SCAN+rVV10 didn't hold a further electron at the defect.", "In the screened hybrid the charge +2 isn't listed as stable, since it's the lowest only at Fermi levels where the perfect sheet itself traps carriers, or within 0.05 eV of those."], "host_values": {"lattice_constants_Å": {"HSE06": [3.678], "r²SCAN+rVV10": [3.678], "rev-vdW-DF2": [3.664]}, "bonds_in_HSE06_Å": {"Zr–S": [2.56]}, "band_gap_eV": {"HSE06": 2.05, "screened hybrid": 2.86, "r²SCAN+rVV10": 1.54, "rev-vdW-DF2": 1.14, "r²SCAN+rVV10 with spin–orbit coupling": 1.49, "G₀W₀ from r²SCAN, on HSE06's structure": 2.77}, "valence_band_from_the_vacuum_eV": {"HSE06": -7.11, "screened hybrid": -7.51, "r²SCAN+rVV10": -6.8, "rev-vdW-DF2": -6.59, "r²SCAN+rVV10 with spin–orbit coupling": -6.76}, "static_screening_length_in_r²SCAN+rVV10_Å": 122.3, "carriers_trapped_by_the_perfect_sheet": {"about": "In the same cells and methods, the sheet with no defect was searched for a pair of holes or of electrons that traps itself, from joined atoms and broken bonds, and in HSE06 for a single carrier, from a few distortions. A positive depth means that they are lower trapped than in the band, and a negative one that the state is metastable. No barrier to trapping was calculated, and none of this was checked against a measurement.", "states": [{"carriers": "two holes", "structure_in_HSE06": "Of the host's atoms, these have drawn together: S–S from 3.68 to 2.08 Å. Of the host's atoms, these have drawn apart: S–Zr from 2.56 to 3.67 Å (×2). The sheet bends by 0.3 Å across the cell.", "transition": "(+2/0)", "above_the_valence_band_eV": {"HSE06": -0.04, "screened hybrid": 0.24, "r²SCAN+rVV10": -0.44}}]}, "formation_energy_eV_per_formula_unit": {"HSE06": -5.29, "r²SCAN+rVV10": -5.19, "rev-vdW-DF2": -4.7}}, "formation_energy_when_neutral_eV": {"from fcc Pd": {"HSE06": -0.02, "r²SCAN+rVV10": 0.47, "rev-vdW-DF2": 0.35}}, "energy_released_as_the_free_neutral_atom_joins_the_sheet_eV": {"HSE06": 2.98, "r²SCAN+rVV10": 3.95, "rev-vdW-DF2": 3.67}, "charge_with_the_Fermi_level_at_mid_gap": {"HSE06": "0", "screened hybrid": "0", "r²SCAN+rVV10": "0", "rev-vdW-DF2": "0"}, "charges_stable_within_the_gap": {"HSE06": [1, 0], "screened hybrid": [1, 0]}, "charge_transition_levels": [{"transition": "(+2/+1)", "caution": "Some of these results are doubtful; see the notes after them.", "from_the_vacuum_eV": {"HSE06": -7.2, "screened hybrid": -7.21, "r²SCAN+rVV10": -7.09, "r²SCAN+rVV10 with spin–orbit coupling": -7.08}, "above_the_valence_band_eV": {"HSE06": -0.09, "screened hybrid": 0.29, "r²SCAN+rVV10": -0.29, "r²SCAN+rVV10 with spin–orbit coupling": -0.32}, "below_the_conduction_band_eV": {"HSE06": 2.14, "screened hybrid": 2.56, "r²SCAN+rVV10": 1.82, "r²SCAN+rVV10 with spin–orbit coupling": 1.82}, "notes_on_the_results": {"caution": ["The defect overlaps its images, so this value depends on the cell's size. In r²SCAN+rVV10 it moves by -0.19 eV from Γ to the zone's boundary. In HSE06 and the screened hybrid the perfect sheet's own level for trapped holes is deeper than this one or within 0.2 eV of it, so in this step the defect holds them little better, if at all. At the charge +2, r²SCAN+rVV10 has another shape or spin than HSE06, and rev-vdW-DF2 starts from that."]}}, {"transition": "(+1/0)", "from_the_vacuum_eV": {"HSE06": -6.85, "screened hybrid": -6.88, "r²SCAN+rVV10": -6.75, "r²SCAN+rVV10 with spin–orbit coupling": -6.75}, "above_the_valence_band_eV": {"HSE06": 0.26, "screened hybrid": 0.63, "r²SCAN+rVV10": 0.05, "r²SCAN+rVV10 with spin–orbit coupling": 0.01}, "below_the_conduction_band_eV": {"HSE06": 1.79, "screened hybrid": 2.23, "r²SCAN+rVV10": 1.49, "r²SCAN+rVV10 with spin–orbit coupling": 1.48}}], "agreement_of_the_methods": "HSE06, r²SCAN+rVV10 and rev-vdW-DF2 disagree on the sign of the formation energy from the elements, and span 0.49 eV, or 104% of the largest. HSE06, screened hybrid, r²SCAN+rVV10 and rev-vdW-DF2 agree on its charge at mid-gap. From the vacuum, the 3 functionals' (+2/+1) levels span 0.12 eV, or 6% of HSE06's gap. From the vacuum, the 3 functionals' (+1/0) levels span 0.13 eV, or 6% of HSE06's gap.", "states": [{"charge": 2, "method": "HSE06", "net_spin_μB": 2, "structure": "One Pd lies 1.19 Å beyond the sheet's outer plane of atoms, in line with a site of Zr along the normal, with 3 S at 2.36 Å and 1 Zr at 2.97 Å. The sheet bends by 0.2 Å across the cell.", "largest_moments_μB": ["Pd 1.01", "S 0.20", "S 0.20", "S 0.20"], "Bader_charges_e": ["Pd +0.53"], "one_electron_levels_in_the_gap_eV": {"HSE06": ["1.04 (×2): down, empty, 45% on Pd, 44% on S, 10% on Zr"], "r²SCAN+rVV10 with spin–orbit coupling": ["0.24 (×2): empty"]}, "charge_correction_eV": 1.94, "nearest_atoms": ["Pd 0.00 0.00 2.42", "S 1.76 -1.02 1.23", "S -1.76 -1.02 1.23", "S 0.00 2.04 1.23", "Zr 0.00 0.00 -0.55"], "next_states_found": [{"higher_by_eV": {"HSE06": 0.15}, "net_spin_μB": 2, "structure": "One Pd lies 1.13 Å beyond the sheet's outer plane of atoms, in line with a site of S on the sheet's far side along the normal, with 3 S at 2.36 Å and 3 Zr at 3.47 Å. The sheet bends by 0.2 Å across the cell."}, {"higher_by_eV": {"HSE06": 0.19}, "net_spin_μB": 0, "structure": "One Pd lies 0.79 Å beyond the sheet's outer plane of atoms, in line with a site of S on the sheet's far side along the normal, with 3 S at 2.30 Å and 3 Zr at 3.16 Å."}]}, {"charge": 1, "method": "HSE06", "net_spin_μB": 1, "structure": "One Pd lies 0.79 Å beyond the sheet's outer plane of atoms, in line with a site of S on the sheet's far side along the normal, with 3 S at 2.34 and 2.37 (×2) Å and 3 Zr at 3.02, 3.09 and 3.12 Å.", "largest_moments_μB": ["Pd 0.55", "S 0.12", "S 0.07", "S 0.05"], "Bader_charges_e": ["Pd +0.26"], "one_electron_levels_in_the_gap_eV": {"HSE06": ["0.98: down, empty, 47% on Pd, 39% on S, 14% on Zr"], "r²SCAN+rVV10 with spin–orbit coupling": ["0.09: filled", "0.12: filled", "0.24: empty"]}, "charge_correction_eV": 0.49, "nearest_atoms": ["Pd 0.00 0.00 2.28", "S 1.93 1.09 1.53", "S 0.08 -2.24 1.55", "S -1.92 1.18 1.55", "Zr -1.81 -1.05 0.10", "Zr 0.02 2.16 0.07", "Zr 1.90 -1.08 0.05", "S 0.03 0.01 -1.32"], "next_states_found": [{"higher_by_eV": {"HSE06": 0.08}, "net_spin_μB": 1, "structure": "One Pd lies 1.21 Å beyond the sheet's outer plane of atoms, in line with a site of Zr along the normal, with 3 S at 2.38 (×2) and 2.57 Å and 1 Zr at 2.81 Å."}]}, {"charge": 0, "method": "HSE06", "net_spin_μB": 0, "structure": "One Pd lies 0.67 Å beyond the sheet's outer plane of atoms, in line with a site of S on the sheet's far side along the normal, with 3 S at 2.36 Å and 3 Zr at 2.92 Å. The sheet bends by 0.1 Å across the cell.", "Bader_charges_e": ["Pd -0.01"], "one_electron_levels_in_the_gap_eV": {"HSE06": ["0.12 (×2): filled, 77% on S, 15% on Pd, 8% on Zr"], "r²SCAN+rVV10 with spin–orbit coupling": ["0.13 (×4): filled"]}, "nearest_atoms": ["Pd 0.00 0.00 2.22", "S 1.97 1.14 1.61", "S 0.00 -2.28 1.61", "S -1.98 1.14 1.61", "Zr 1.83 -1.06 0.21", "Zr 0.00 2.12 0.21", "Zr -1.83 -1.06 0.21", "S 0.00 0.00 -1.25"]}], "lowest_neutral_shapes_of_the_search": [{"method": "r²SCAN+rVV10, roughly, in the small cell", "above_the_lowest_eV": 0.0, "net_spin_μB": 0, "structure": "One Pd lies 0.62 Å beyond the sheet's outer plane of atoms, in line with a site of S on the sheet's far side along the normal, with 3 S at 2.35 Å and 3 Zr at 2.91 Å."}, {"method": "r²SCAN+rVV10, roughly, in the small cell", "above_the_lowest_eV": 0.59, "net_spin_μB": 0, "structure": "One Pd lies 0.98 Å beyond the sheet's outer plane of atoms, in line with a site of Zr along the normal, with 3 S at 2.41 Å and 1 Zr at 2.56 Å."}], "run_times": ["r²SCAN+rVV10 single point in our DFT code (36 atoms): 11 s on 4 vCPUs (AMD EPYC).", "r²SCAN+rVV10 rough relaxations of the search, up to eight in turn, in our DFT code, 17 runs (37 atoms): 72 to 704 s each on 4 vCPUs (AMD EPYC 9755).", "relaxations with a learned potential, and not DFT (37 atoms): 3 s on one shared H100.", "relaxations with the learned potential PET-MAD, and not DFT (37 atoms): 132 s on 16 vCPUs (AMD EPYC).", "r²SCAN+rVV10 single point in our DFT code, 5 runs (108 to 109 atoms): 29 to 140 s each on 16 vCPUs (AMD EPYC, AMD EPYC 9755, Intel Xeon 6975P-C).", "r²SCAN+rVV10 relaxation in our DFT code, 9 runs (109 atoms): 88 to 373 s each on 16 vCPUs (AMD EPYC 9755, Intel Xeon 6975P-C, Intel Xeon Platinum 8488C).", "HSE06 single point in our DFT code (108 atoms): 15 s on one H200.", "HSE06 relaxation in our DFT code, 10 runs (109 atoms): 12 to 33 s each on one H100.", "HSE06 search for a lower electronic state in our DFT code, 4 runs (109 atoms): 29 to 49 s each on one H100.", "r²SCAN+rVV10 search for a lower electronic state in our DFT code, 3 runs (109 atoms): 246 to 369 s each on 16 vCPUs (AMD EPYC 9755).", "screened hybrid single point in our DFT code (108 atoms): 24 s on one H100.", "screened hybrid single point with a search for a lower electronic state in our DFT code, 2 runs (109 atoms): 45 to 84 s each on one H100.", "rev-vdW-DF2 single point in our DFT code (108 atoms): 21 s on 16 vCPUs (AMD EPYC).", "rev-vdW-DF2 relaxation with a search for a lower electronic state in our DFT code, 3 runs (109 atoms): 112 to 286 s each on 16 vCPUs (AMD EPYC 9755, Intel Xeon 6975P-C).", "r²SCAN+rVV10 spin–orbit single point in our DFT code (108 atoms): 16 s on one H200.", "r²SCAN+rVV10 spin–orbit single point with a search for a lower electronic state in our DFT code, 3 runs (109 atoms): 18 to 35 s each on one H100.", "screened hybrid single point with a search for a lower electronic state in our DFT code (109 atoms): 3,100 s on 32 vCPUs (AMD EPYC 9755)."]}